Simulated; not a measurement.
{"formula": "YbAl2", "space_group": "Fd-3m", "property": "relaxed structure and ground state", "method": {"name": "r²SCAN", "program": "VASP 6.6.1", "in_general": "The crystal is relaxed with density functional theory in VASP, a plane-wave PAW code, using r²SCAN, a meta-GGA functional, with spin. DFT starts from a learned potential's guess (PET-MAD or PET-OMat) where that lies near the starting structure, and from the starting structure too where the guess goes far. A few collinear magnetic orders are tried wherever a moment survives, and the relaxation keeps the starting symmetry unless such an order lowers it. All this is at 0 K, for perfectly ordered crystals, without zero-point energy, spin–orbit coupling, a Hubbard U or long-range dispersion forces. VASP gives the energies, forces and stresses, and our own optimiser moves the atoms and the cell, with the stress corrected for the finite cutoff.", "caveats": ["r²SCAN binds trivalent Yb too weakly, by about 0.6 eV for each Yb atom beyond its usual error, and divalent YbCl₂ by 0.4, in our tests against measurement. It also puts Yb's filled 4f levels too high, which narrows the gap of a compound of divalent Yb or closes it."]}, "notes": ["r²SCAN binds trivalent Yb too weakly, by about 0.6 eV for each Yb atom beyond its usual error, and divalent YbCl₂ by 0.4, in our tests against measurement. It also puts Yb's filled 4f levels too high, which narrows the gap of a compound of divalent Yb or closes it."], "values": {"volume_Å3_per_atom": 19.89, "density_g_per_cm3": 6.32, "formation_energy_eV_per_atom": -0.493, "cohesive_energy_eV_per_atom": 3.58, "band_gap_eV": 0.0, "magnetic_order": "none"}, "structure": {"origin_choice": 2, "cell": {"a": 7.816}, "sites": [["Yb", "8a", 0.125, 0.125, 0.125], ["Al", "16d", 0.5, 0.5, 0.5]], "relaxed_in": "r²SCAN", "starting_structure": "a calculated one from the Materials Project", "before_relaxation": {"space_group": "Fd-3m", "origin_choice": 2, "cell": {"a": 7.973}, "sites": [["Yb", "8a", 0.125, 0.125, 0.125], ["Al", "16d", 0.5, 0.5, 0.5]]}}, "notes_on_the_results": {"notes": ["Relaxed YbAl₂: space group Fd-3m, 6 atoms in the primitive cell, 19.89 Å³ per atom, 6.32 g/cm³", "Neighbours: Yb has 12 Al at 3.24 Å and 4 Yb at 3.38 Å. Al has 6 Al at 2.76 Å and 6 Yb at 3.24 Å [icosahedron].", "Formation energy: −0.493 eV per atom, from fcc Yb (space group Fm-3m) and fcc Al (space group Fm-3m).", "Cohesive energy: 3.58 eV per atom, from free atoms. The elements' own are Yb 2.07, Al 3.60.", "Magnetism: no moments. No lower state came from starting with parallel spins. The first, coarse run had moments, which died in the relaxation.", "Band gap (r²SCAN): none, so it is a metal. The density of states at the Fermi level, averaged over about 0.1 eV, is 0.87 per eV per atom."]}, "run_times": {"this_calculation": ["VASP, r²SCAN single point, 4 runs (6 atoms): from 53 s (6×6×6 k-mesh, light settings) to 3.4 min (7×7×7 k-mesh) on 4 vCPUs, summing to 7.8 min.", "The learned potential PET-OMat, finite-difference Hessian to precondition DFT's relaxation, 2 runs (6 atoms): 8 to 12 s each on 4 vCPUs (AMD EPYC).", "VASP, r²SCAN relaxation, 2 runs (6 atoms, 6×6×6 k-mesh, spin-polarised): 16 min (4 steps) and 21 min (6 steps) on 16 vCPUs (AMD EPYC).", "VASP, r²SCAN single point with band energies (6 atoms, 7×7×7 k-mesh, bands at 45 k-points): 4.1 min on 4 vCPUs (Intel Xeon).", "Together these used 11 vCPU-hours."]}}